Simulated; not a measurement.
{"formula": "CsTl2AcI6", "space_group": "R3", "property": "Bader charges", "method": {"name": "r²SCAN+rVV10, with Bader's analysis of the density", "program": "our DFT code", "known_error": "In our tests on over 100 crystals, our DFT code's and VASP's mean charges of an element differed by 0.01 e in the median, and by about 0.3 e at most, in perchlorates, where our DFT code's match a calculation with all the electrons."}, "notes": ["A Bader charge is not an oxidation state: in a salt it's usually smaller, and in an alloy it also counts how the atoms share the space.", "Our own script averages the atoms' charges, and gives any maximum of the density on a bond between two like atoms of a non-metal or metalloid to those atoms.", "The values leave out spin–orbit coupling.", "The remaining notes are on the crystal's structure and ground state.", "Without spin–orbit coupling, the gap in r²SCAN+rVV10 of a halide of Tl or Pb is typically about 10% too narrow.", "With spin–orbit coupling a gap in r²SCAN+rVV10 is usually too narrow, so it needn't be nearer the real one than the gap without."], "values": {"mean_charges_e": {"Cs": 0.84, "Tl": 0.6, "Ac": 2.05, "I": -0.68}, "mean_basin_volumes_Å3": {"Cs": 41.1, "Tl": 34.1, "Ac": 27.6, "I": 56.6}}, "structure": {"cell": {"a": 8.821, "c": 22.734}, "sites": [["Cs", "3a", 0, 0, 0], ["Tl", "3a", 0, 0, 0.2043], ["Tl", "3a", 0, 0, 0.7268], ["Ac", "3a", 0, 0, 0.5272], ["I", "9b", 0.0375, 0.3419, 0.1165], ["I", "9b", 0.0849, 0.7287, 0.2871]], "relaxed_in": "r²SCAN+rVV10", "starting_structure": "a calculated one from the Alexandria database"}, "ground_state": {"method": "r²SCAN+rVV10", "program": "our DFT code", "energy_above_hull_meV_per_atom": 81, "magnetic_order": "none"}, "notes_on_the_results": {"notes": ["The basins leave out 7% of the cell, where the density is under 0.001 electrons per bohr³."]}, "run_times": {"this_property": ["Our DFT code, r²SCAN+rVV10 single point with Bader charges (10 atoms, 98 k-points): 4.3 min on 4 vCPUs (Intel Xeon)."]}}